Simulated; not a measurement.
{"property": "adsorption energy beyond DFT", "adsorbate": "TiCl4", "adsorbate_name": "titanium tetrachloride", "adsorbate_formula": "Cl4Ti", "surface": "Ru(0001), with a full layer of H in fcc hollows", "series": ["Adsorption of compounds of Ti on Ru(0001), with a full layer of H in fcc hollows, changing the ligands", "Adsorption of the compounds MCl4 on Ru(0001), with a full layer of H in fcc hollows, changing the central atom M", "Adsorption of TiCl4 on Ru(0001), changing how the surface is ended"], "definition": "The energy of the slab with one adsorbate, less those of the relaxed clean slab and the free adsorbate, so that a negative one means binding. It has no zero-point, thermal or spin–orbit term.", "slab": "The slab was cut from the bulk crystal, with 4 atomic layers. The lowest 2 are held at the bulk's places. Its cell has 64 Ru and 16 H, and one adsorbate on one side, which is 0.99 per nm².", "structures": "A value beyond DFT is from single points on r²SCAN+rVV10's lattice and structures, and not at its own minimum. The structure with the adsorbate is the lowest found in which it stays whole, from poses that learned potentials proposed. No atom of it is within bonding distance of the surface, and it has no ordinary hydrogen bond.", "methods": {"RPA": "Exact exchange and the RPA's correlation on PBEsol's orbitals, with PAW, cutoffs of 570 eV for the orbitals and 200 eV for the response, and the DFT code's own corrections for that cutoff and for the mesh. It takes the whole slab, without spin, in a cell 26 Å high, with a shifted 2×2 mesh, and the free adsorbate in a box. The slab has Fermi–Dirac smearing of 0.1 eV.", "the functionals": "Plane-wave PAW DFT, with a dipole correction and Gaussian smearing of 0.2 eV, extrapolated to none. r²SCAN+rVV10 relaxed the slabs at a cutoff of 570 eV with a shifted 2×2 mesh, and their energies are single points with a shifted 3×3 mesh. rev-vdW-DF2 and vdW-DF2 each relaxed the lowest structure and its references again, with no search of its own (so a looser form may be lower in it) and with the slab scaled to its own lattice, at 510 eV (570 for vdW-DF2). The free adsorbate is in a box, at Γ with 0.01 eV of smearing. The DFT code's cutoffs are the middle of a smooth edge, and its single points have its search for lower electronic states. The slab's runs have no spin, and that with the adsorbate was tested for a magnetic state."}, "known_errors": {"beyond DFT": "This sort of face and adsorbate is unchecked against measurements. Against 16 measured energies of NH₃ and small organic molecules on Cu, Ag, Au and Pt, RPA erred by 0.12 eV (18%) on average, and missed our marks for changes between like cases; r²SCAN+rVV10 erred by 0.22 eV (31%) in the same cases. In tests of convergence alone, a finer mesh or a higher response cutoff moved the RPA by 0.01 eV (1%) on average.", "the functionals": "This sort of face wasn't checked against measurements. On others r²SCAN+rVV10 mostly bound small adsorbates too strongly, with mean errors of 23% for atoms, radicals and CO on bare metals, 31% for other molecules there and 41% on bare conducting compounds. Against the RPA on its own structures, on Cu, Ru, Mo and TiN, r²SCAN+rVV10 bound molecules more strongly by 0.42 eV on average (44%, in 38 cases), and atoms and radicals by 0.45 eV (12%, in 17). rev-vdW-DF2 did so by 21% and 13%. In 70 random cases, two searches that were at least as thorough as this one differed by over 0.05 eV in five (by up to 1.2 eV, or about 50%), and in a sixth only one of them found a minimum with the molecule whole. So a lower structure is missed in a few per cent or more. In 25 cases, 1.3 to 2 times the area moved the energy by 0.02 eV on average (1%), and 0.19 at most. On ten metallic faces two more held layers moved CO's and O's energies by 0.06 eV on average (2%), and by 0.13 at most."}, "adsorption_energy_eV": {"RPA": -0.4, "r²SCAN+rVV10": -0.49, "rev-vdW-DF2": -0.4, "vdW-DF2": -0.41}, "agreement": "All the methods agree on the sign.", "structure": {"about": "In Å, from the slab's nearest atom, with z along the outward normal.", "cell_ang": [[10.788, 0.0, 0.0], [-5.394, 9.343, 0.0], [0.0, 0.0, 28.0]], "adsorbate": ["Ti 1.29 2.36 3.51", "Cl 1.29 2.36 5.68", "Cl 3.07 3.39 2.79", "Cl -0.49 3.38 2.79", "Cl 1.30 0.30 2.79"], "nearest_atoms_of_the_slab": ["H 0.00 0.00 0.00", "H 2.71 4.69 0.00", "H -1.34 2.33 0.00", "H 0.01 4.69 0.00", "H 2.72 0.00 0.00", "H 4.07 2.33 0.00", "H 1.36 2.34 0.00", "H -2.68 4.67 0.01", "H 1.36 -2.33 0.01", "Ru 2.71 3.12 -1.03", "Ru 1.36 0.78 -1.03", "H 5.40 4.67 0.01", "Ru 0.01 3.12 -1.03"]}, "run_times": ["the RPA on PBEsol's orbitals, in the DFT code (85 atoms): 256 s on one H100.", "the RPA on PBEsol's orbitals, in the DFT code (80 atoms): 214 s on one H200.", "the RPA on PBEsol's orbitals, for the free adsorbate, in the DFT code (5 atoms): 21 s on one H200."]}